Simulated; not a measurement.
{"step": "CH2NH2* → CH2* + NH2*", "face": "CoAl(110)", "about": "Part of a network of reactions for the thermal atomic layer deposition of CoAl on itself. The slab was cut from the crystal at rev-vdW-DF2's lattice (a = 2.839 Å), and is 6.2 Å thick, with its lowest 50% of atoms held and Al and Co outermost. It's the face that NiAl and RhAl have lowest in rev-vdW-DF2, and its surface energy is 5% above that of CoAl's own lowest, (210), at the middle of the film's range of chemical potentials. In rev-vdW-DF2's tests of this slab with Cl, CO and an adatom, a finer k-mesh than the energies' moved an energy of adsorption by up to 0.02 eV (0.8%), a wider cell (where the site was the same) by 0.006 eV (0.3%), and more held layers by 0.04 eV (1.9%), where the percentages are of those energies' mean size. The clean slab has no moment in rev-vdW-DF2, but r²SCAN+rVV10 has a magnetic state that is 41 meV an atom lower, which isn't used.", "method": "Plane-wave PAW DFT in our DFT code. rev-vdW-DF2 made the structures and vibrations, from starts that learned potentials proposed, and r²SCAN+rVV10, optB88-vdW and RPBE are single points on those structures. optB88-vdW is close kin to rev-vdW-DF2, so their agreement shows little, and RPBE has no dispersion, so it binds large fragments too weakly. A star marks what is adsorbed. Each fragment is alone in its cell on a clean face, where a film that grows is crowded and rough. Energies are electronic, with no zero-point energy unless they say so. The slab is Al32Co32, with its lowest 32 atoms held, in a cell of 0.91 nm² by 22.5 Å, with a dipole correction. Its k-mesh is 2×2 shifted for structures and 3×3 shifted for energies, which are extrapolated from a Gaussian smearing of 0.2 eV. Each energy had a search for lower electronic states. rev-vdW-DF2's also tested for a magnet, and the other methods have spin only where it found one. Wavenumbers are with the slab held still, so by the reduced mass the stretch of a bond to one of its atoms is too low, by up to about half where that atom is much the lighter. Reactants and products are each at their lowest found, and apart, from runs that aren't among those timed here. Atoms count as bonded within 1.22 times the sum of their covalent radii plus 0.1 Å, and hollows of different stacking aren't told apart.", "search": "The learned potential PET-MAD began 18 scans and 40 guesses with the bonds half made, and refined the lowest, which it also tried at 24 other places. Another learned potential climbed from 32 copies of the lowest tops. DFT tried 3 of the lowest paths, and a lower one may exist. Moves between sites and conformers are taken to be faster than the step. One calculator jumped between all these structures, which is the likely cause of any warning on its trajectory's energy.", "known_errors": ["Against 15 barriers of small molecules on Ru, Rh, Ir and NiAl, derived from measurements (three are those of functionals that match molecular beams, one of them RPBE), the mean absolute error was 0.41 eV (46% of the mean size) in rev-vdW-DF2, 0.50 (55%) in r²SCAN+rVV10, 0.35 (39%) in optB88-vdW and 0.16 (18%) in RPBE. On average rev-vdW-DF2 put the 7 from the gas 0.56 eV (77%) too low, the 5 splittings on the surface 0.29 eV (31%) too low and the 3 recombinations 0.28 eV (22%) too high. In rev-vdW-DF2, 29 differences between them of over 0.2 eV (0.87 on average) were 58% off, and 86% had the right sign. So rev-vdW-DF2 missed our pass mark (0.2 eV and 25%, with differences under 50% off and 85% right in sign). RPBE met it. Trends between faces are barely tested. No measured case had a halogen, a precursor or a large ligand, or was on Mo or a silicide.", "A random 162 steps were searched again on PET-MAD alone, about three times as hard and from another seed. In rev-vdW-DF2 its top was over 0.1 eV lower (about 14% of a typical barrier) in 24, and that much higher in 11. Only 10 of the lower ones were converged saddles that lead to the products, and those were at most 0.5 eV lower.", "As a test of the program alone, VASP made r²SCAN+rVV10 single points on the same structures for 1099 steps of smaller fragments without spin. Its barriers differed from our DFT code's by a mean 0.004 eV (0.6% of their mean size), and by at most 0.03."], "outcome": "The top is a saddle that was converged on DFT's forces, with a negative curvature along its mode. DFT relaxations from its two sides gave the structures before and after it. Those could stop at 0.05 eV/Å, so either may be a shelf and no true minimum.", "top_above_the_reactants_eV": {"rev-vdW-DF2": 0.71, "r²SCAN+rVV10": 0.72, "optB88-vdW": 0.69, "RPBE": 0.71, "range": "0.03 eV, 4% of their mean size (0.03 eV without RPBE)"}, "reaction_energy_eV": {"rev-vdW-DF2": -0.3, "r²SCAN+rVV10": -0.48, "optB88-vdW": -0.29, "RPBE": -0.23, "range": "0.25 eV, 77% of their mean size (0.19 eV without RPBE)", "signs": "agree"}, "rates": {"about": "By transition-state theory, at kT/h over the highest in free energy of the top and the two sides, with no tunnelling, diffusion or count of equivalent paths. Where two fragments meet, a constant is per site, and is to be multiplied by both coverages. The adsorbate's atoms vibrate harmonically on a rigid slab, with imaginary modes and those under 50 cm⁻¹ raised to that, which understates the entropy of what is loosely bound.", "°C": [200, 300, 400], "forward": {"rev-vdW-DF2_zero_point_change_to_the_top_eV": -0.14, "rev-vdW-DF2_prefactor_over_the_top_at_300_°C_per_s": "1.9e+13", "log10_rate_constant_per_s": {"rev-vdW-DF2": [7.1, 8.3, 9.1], "r²SCAN+rVV10": [7.0, 8.2, 9.1], "optB88-vdW": [7.4, 8.5, 9.3], "RPBE": [7.1, 8.3, 9.1], "range": [0.4, 0.3, 0.2], "range_without_RPBE": [0.4, 0.3, 0.2]}}, "backward": {"rev-vdW-DF2_zero_point_change_to_the_top_eV": -0.01, "rev-vdW-DF2_prefactor_over_the_top_at_300_°C_per_s": "4.3e+12", "log10_rate_constant_per_s": {"rev-vdW-DF2": [1.9, 3.8, 5.1], "r²SCAN+rVV10": [-0.1, 2.1, 3.7], "optB88-vdW": [2.2, 4.1, 5.4], "RPBE": [2.7, 4.5, 5.7], "range": [2.8, 2.4, 2.0], "range_without_RPBE": [2.3, 2.0, 1.7]}}}, "in_rev-vdW-DF2": {"apart": {"CH2NH2*": "C to 1 Al and 2 Co; H to 1 Co; N to 1 Al", "CH2*": "C to 2 Al and 2 Co; H to 1 Co", "NH2*": "N to 1 Al and 1 Co"}, "along_the_path": {"before": {"eV_against_the_top_on_the_structures_mesh": -0.73, "parting_C1–N4_Å": 1.51, "bonded": "C to 1 Al and 2 Co; H to 1 Co; N to 1 Al"}, "top": {"eV_against_the_top_on_the_structures_mesh": 0.0, "parting_C1–N4_Å": 2.19, "bonded": "C to 1 Al and 2 Co; H to 1 Co; N to 1 Al"}, "after": {"eV_against_the_top_on_the_structures_mesh": -1.01, "parting_C1–N4_Å": 3.33, "bonded": "C to 2 Al and 2 Co; H to 1 Co; N to 1 Al and 1 Co"}}, "at_the_top": {"bonds_to_the_slab_Å": {"C1–Co(s)": [1.88, 1.98], "C1–Al(s)": [2.37], "H2–Co(s)": [1.64], "N4–Al(s)": [1.9]}, "own_bonds_Å": {"C1–H2": 1.21, "C1–H3": 1.1, "N4–H5": 1.02, "N4–H6": 1.02}, "bader_charge_e": -1.01, "bader_charges_e": {"C1": -0.57, "H2": 0.01, "H3": 0.08, "N4": -1.24, "H5": 0.35, "H6": 0.35}, "work_function_eV": {"clean": 5.0, "with_it": 4.27}, "d_band_centre_of_the_bonded_atoms_when_clean_eV": -0.72, "largest_move_of_a_slab_atom_Å": 0.2, "wavenumbers_cm-1": "291i 115 194 326 475 484 510 578 592 602 734 864 1484 1536 1959 3013 3359 3465", "structure_Å": "C1 0.00 0.00 1.31; H2 0.63 1.01 1.53; H3 -0.44 -0.12 2.31; N4 1.73 -1.13 2.04; H5 2.37 -0.56 2.60; H6 1.39 -1.92 2.60; Al(s) 1.70 -1.17 0.14; Co(s) -0.78 -0.94 -0.12; Co(s) 0.71 1.19 -0.10"}}, "run_times": ["a search for a fragment's poses with the learned potential PET-MAD (70 atoms): 149 s on 16 vCPUs (AMD EPYC).", "a search for a step's saddles with the learned potential PET-MAD (70 atoms): 737 s on 16 vCPUs (AMD EPYC).", "rev-vdW-DF2 search for a saddle and its ends in our DFT code, with the learned potential PET-MAD choosing the steps (70 atoms): 1,529 s on 16 vCPUs (Intel Xeon).", "rev-vdW-DF2 relaxation of a slab in our DFT code (64 atoms): 17 s on 16 vCPUs (AMD EPYC).", "rev-vdW-DF2 single point on a slab in our DFT code, with a search for lower electronic states, 3 runs (64 to 70 atoms): 11 to 339 s each on 16 vCPUs (AMD EPYC).", "r²SCAN+rVV10 single point on a slab in our DFT code, with a search for lower electronic states, 2 runs (64 to 70 atoms): 62 to 116 s each on 16 vCPUs (AMD EPYC).", "optB88-vdW single point on a slab in our DFT code, with a search for lower electronic states, 2 runs (64 to 70 atoms): 23 to 37 s each on 16 vCPUs (AMD EPYC).", "RPBE single point on a slab in our DFT code, with a search for lower electronic states, 2 runs (64 to 70 atoms): 15 to 34 s each on 16 vCPUs (AMD EPYC).", "searches for saddles and their ends with a learned potential, and not DFT (70 atoms): 22 s on one shared H100.", "rev-vdW-DF2 force constants of an adsorbate by finite differences in our DFT code (70 atoms): 485 s on 16 vCPUs (AMD EPYC)."]}